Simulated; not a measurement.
{"formula": "Cs2NaCrF6", "space_group": "R-3m", "property": "magnetocrystalline anisotropy and orbital moments", "method": {"name": "r²SCAN with spin–orbit coupling, in the projected form, by second variation", "program": "dft", "known_error": "On insulators with first-row d³ or high-spin d⁵ ions in our tests, it missed the measured anisotropy by up to 0.35 meV per magnetic atom. On eight of those in the DFT code, second variation missed by up to 0.13 meV, which was half of that crystal's measured value, and gave the wrong sign for one with a tiny anisotropy. r²SCAN has no unique form for spins that can tilt. On 60 random magnets with small cells, in the DFT code but with older PAW data and coarser k-meshes, the spin–orbit part in its multicollinear form, which we trust less, differed from the projected form's by a median of 21%, and had the other sign for 6. In the projected form, second variation came within 10% of self-consistent runs for 56 of the 58 of those that had both."}, "notes": ["These values belong to the calculated collinear order, which may well not be the real one, and another order would have others.", "The anisotropy is for 0 K, and includes the dipolar energy. We haven't tested the orbital moments against measurements.", "An element's sites are numbered as they come in the structure.", "The remaining notes are on the crystal's structure and ground state.", "In our tests on five chlorides and bromides, the gap in r²SCAN with a U was up to 1.5 eV too narrow. We have tested no fluoride, whose gap may be several eV too narrow.", "r²SCAN+U can choose the wrong magnetic order, or give one to a crystal that really has none."], "caution": "Some of these results are doubtful; see the notes after them.", "structure": {"cell": {"a": 6.232, "c": 30.254}, "sites": [["Cs", "6c", 0, 0, 0.1279], ["Cs", "6c", 0, 0, 0.2822], ["Na", "6c", 0, 0, 0.4033], ["Cr", "3a", 0, 0, 0], ["Cr", "3b", 0, 0, 0.5], ["F", "18h", 0.142, 0.858, 0.4617], ["F", "18h", 0.1471, 0.8529, 0.0362]], "relaxed_in": "r²SCAN+U (U = 1 eV on Cr)", "starting_structure": "a measured one from the Crystallography Open Database"}, "values": {"anisotropy_constant_MJ_per_m3": -0.0062, "anisotropy_energy_meV_per_magnetic_atom": -0.0066, "easy_plane_at_right_angles_to": "c", "direction_is_clear_of_the_known_error": false, "spin_magnetisation_T": 0.21, "orbital_moments_μB": {"spins along c": {"Cr1": -0.025, "Cr2": -0.024}, "spins along a": {"Cr1": -0.025, "Cr2": -0.024}}}, "ground_state": {"method": "r²SCAN+U", "program": "dft", "energy_above_hull_meV_per_atom": 0, "magnetic_order": "ferromagnetic", "kind_of_order_is_decided_in_this_method": false}, "notes_on_the_results": {"notes": ["Spin–orbit coupling is added to the collinear state by second variation. In r²SCAN the spin moments within atomic spheres are Cr1 2.41, Cr2 2.39 μB. This calculation leaves out the U, so its moments and gap differ from the ground state's. Without spin–orbit coupling, and on a rough k-mesh, the gap is about 3.7 eV.", "The spins come out lying in the plane at right angles to c. Along c they cost 0.0066 meV per magnetic atom more, so K = −0.0062 MJ/m³. K is less than semilocal functionals usually miss by in an insulator, so which direction is easier isn't settled.", "In meV per magnetic atom, the energy along a less that along c is made of −0.0071 from spin–orbit coupling in second variation and +0.0005 from the dipolar fields between the atoms (without a sample's shape). Half the change in each element's spin–orbit energy is Cs +0.0005, Na +0.0000, Cr −0.0072, F −0.0005. That splits what two elements cause together equally between them, and would add up to the first part if second order were exact.", "Orbital moments are means over a site's atoms, projected on orthogonalised (Löwdin) atomic orbitals, in second variation, and positive where parallel to the atom's spin.", "The anisotropy field 2|K|/M would be 0.076 T, but no field, magnetic hardness or energy product is given as a value, since K's sign isn't settled.", "The dipolar part is summed over the spin density of the run without spin–orbit coupling. It leaves out each atom's field on itself, taking an atom to be all the points that lie nearest to it. With touching spheres as the atoms, it would be −0.0004 meV per magnetic atom, in place of +0.0005.", "In its projected form, r²SCAN sees the spin density only along the direction that is being tested, so a tilt of the spins away from that direction has no exchange field.", "The finest k-mesh has 256 points, with a smearing of 0.05 eV. The directions are compared by their free energies at that smearing. The PAW data and the cutoff, of 627 eV, are the defaults of the DFT code.", "The remaining notes are on the crystal's structure and ground state.", "The magnetic order is undecided, since the lowest states are too close to rank with confidence."]}, "run_times": {"this_property": ["r²SCAN single point (20 atoms, 32 k-points, spin-polarised): 22 s on 4 vCPUs (Intel Xeon).", "NumPy and SciPy, dipolar sum over the spin density: 24 s on 4 vCPUs (Intel Xeon).", "r²SCAN single point with force-theorem magnetic anisotropy, continued from the converged state, 2 runs (20 atoms, 32 k-points, spin-polarised): 56 s and 2.2 min (256-point k-mesh for the non-self-consistent bands) on 4 vCPUs (Intel Xeon).", "Together these used 16 vCPU-minutes."]}}